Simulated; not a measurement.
{"material": "amorphous Mg₂Sc₂O₅ on monolayer WS₂", "family": "amorphous insulators on monolayer channels", "design": {"channel": "WS2", "host": "Mg", "guest": "Sc", "share": 0.5, "nitrogen": 0}, "what": "one cell of amorphous Mg₂Sc₂O₅", "formula": "Mg26Sc26O65", "method": "Quenched from the melt with the learned potential PET-MAD, which also gave the vibrations, and relaxed with its cell in r²SCAN (our DFT code). The gap with vibrations is from one snapshot, so its difference from the gap at rest is noisy. A gap is at Γ. It passes over one filled level for every 20 anions, and up to as many empty ones that are spread over fewer than ten atoms. The optical permittivity is from r²SCAN in VASP.", "check_against_measurements": {"summary": "This method failed its check, against 20 barriers for holes by photoemission on MoS₂ and WS₂ of one or more layers. A change of insulator was 1.31 eV off (root mean square), where 0.5 was allowed and predicting no change gives 1.28. The values were 1.0 eV off, and the worst, one each of TiO₂ and ZnO, 2.5 eV. Three changes of channel on silica were 0.95 eV off, against 0.57. Six conduction edges by internal photoemission were from 0.4 eV too low to 1.4 eV too high. These figures are from before hydrogen was tethered to the anions in the melt. The channel's gap, which the barrier for electrons subtracts, is unchecked, as are the density, the permittivity and the bonds.", "properties": {}}, "caveats": ["By our own rule, a cell is partly crystallised if its cations' strongest Bragg peak is over half a perfect crystal's. Glassy ones have 0.15 to 0.4 of it, and some lie between.", "The hybrid's gaps of these glasses can miss those of real films by about 2 eV either way. Silica's is 9.9 eV against a measured 8.9 (Afanas'ev and Stesmans, 2000)."], "quench_ps": 14.7, "partly_crystallised": true, "density_g_cm3": 3.328, "optical_permittivity_zz": 3.548, "gap_ev": {"r2scan": 4.068, "hse06": 5.065, "dielectric_dependent_pbe0": 6.093, "dielectric_dependent_pbe0_with_vibrations": 5.63}, "cations": {"Mg": {"anions_around": 4.615, "median_bond_angstrom": 2.022}, "Sc": {"anions_around": 5.846, "median_bond_angstrom": 2.105}}, "largest_force_left_ev_angstrom": 0.023, "structure_from_learned_potential": {"lattice_angstrom": [[11.265, 0.0, 0.0], [0.0, 11.265, 0.0], [0.0, 0.0, 11.265]], "sites_fractional": [["O", 0.4453, 0.2008, 0.1903], ["Mg", 0.5869, 0.7516, 0.7902], ["O", 0.5087, 0.7993, 0.1656], ["O", 0.8811, 0.0323, 0.2878], ["Mg", 0.907, 0.7545, 0.1611], ["O", 0.2571, 0.2977, 0.9835], ["Mg", 0.2622, 0.548, 0.3977], ["Sc", 0.5714, 0.2012, 0.7637], ["O", 0.821, 0.6147, 0.2402], ["Mg", 0.7442, 0.0096, 0.175], ["Sc", 0.1854, 0.8715, 0.0143], ["O", 0.2527, 0.0824, 0.7782], ["O", 0.5786, 0.5773, 0.8774], ["Sc", 0.7171, 0.0143, 0.8914], ["O", 0.5989, 0.5387, 0.181], ["O", 0.6893, 0.2037, 0.9187], ["O", 0.7641, 0.8443, 0.2239], ["O", 0.9517, 0.2358, 0.175], ["Sc", 0.358, 0.364, 0.1263], ["Mg", 0.968, 0.3156, 0.7682], ["O", 0.9983, 0.1359, 0.7186], ["O", 0.3596, 0.7819, 0.9524], ["O", 0.1395, 0.3533, 0.7229], ["O", 0.2032, 0.658, 0.6499], ["O", 0.8587, 0.3986, 0.3679], ["Mg", 0.2769, 0.3119, 0.3662], ["Sc", 0.8829, 0.5568, 0.6644], ["Sc", 0.9179, 0.5085, 0.9837], ["Mg", 0.4944, 0.8718, 0.3393], ["Mg", 0.4155, 0.9911, 0.7724], ["O", 0.7856, 0.4172, 0.06], ["Sc", 0.8504, 0.1522, 0.595], ["O", 0.3768, 0.5109, 0.5295], ["Mg", 0.18, 0.4164, 0.8851], ["Sc", 0.825, 0.2375, 0.0413], ["O", 0.2133, 0.0741, 0.5451], ["O", 0.9949, 0.5618, 0.5202], ["Mg", 0.0834, 0.7188, 0.5369], ["O", 0.5741, 0.0312, 0.3889], ["Sc", 0.2347, 0.4857, 0.6374], ["O", 0.2274, 0.744, 0.1575], ["O", 0.2404, 0.7169, 0.4272], ["O", 0.4896, 0.083, 0.6425], ["Sc", 0.5532, 0.1895, 0.0427], ["O", 0.9378, 0.7153, 0.7237], ["Sc", 0.9923, 0.0629, 0.8906], ["O", 0.7032, 0.2063, 0.1995], ["Mg", 0.2849, 0.132, 0.9388], ["O", 0.7163, 0.5404, 0.6011], ["Mg", 0.7584, 0.4545, 0.2325], ["Mg", 0.5098, 0.5215, 0.333], ["O", 0.4678, 0.8789, 0.5174], ["O", 0.0051, 0.7664, 0.325], ["O", 0.88, 0.3489, 0.6169], ["O", 0.8181, 0.9893, 0.5257], ["Sc", 0.3851, 0.0484, 0.4891], ["Mg", 0.0709, 0.0413, 0.4442], ["O", 0.5633, 0.6898, 0.3824], ["O", 0.4065, 0.2239, 0.4408], ["O", 0.8541, 0.0554, 0.0236], ["O", 0.1738, 0.4075, 0.4662], ["O", 0.3249, 0.9963, 0.0584], ["Mg", 0.4282, 0.4889, 0.9137], ["Sc", 0.5746, 0.204, 0.3401], ["O", 0.317, 0.8502, 0.7071], ["O", 0.9259, 0.4787, 0.8155], ["O", 0.1015, 0.912, 0.8501], ["Sc", 0.4813, 0.91, 0.0233], ["Sc", 0.8558, 0.2023, 0.3249], ["O", 0.5044, 0.3646, 0.0111], ["Mg", 0.9017, 0.6317, 0.3879], ["Mg", 0.168, 0.1904, 0.6724], ["Mg", 0.855, 0.8833, 0.3774], ["O", 0.8789, 0.6762, 0.0016], ["O", 0.3421, 0.9611, 0.3286], ["O", 0.4618, 0.1281, 0.8943], ["Sc", 0.8595, 0.8548, 0.6399], ["O", 0.2165, 0.2542, 0.2173], ["O", 0.9848, 0.1938, 0.4605], ["Mg", 0.581, 0.5195, 0.7093], ["Sc", 0.3758, 0.7359, 0.5668], ["Mg", 0.4709, 0.3613, 0.5294], ["Sc", 0.1727, 0.8277, 0.3021], ["O", 0.9694, 0.2553, 0.9325], ["O", 0.3336, 0.5354, 0.0529], ["O", 0.5076, 0.6697, 0.6601], ["Sc", 0.1685, 0.9485, 0.6866], ["O", 0.5403, 0.3546, 0.6869], ["O", 0.1266, 0.0041, 0.2778], ["O", 0.5903, 0.3875, 0.402], ["O", 0.6815, 0.8351, 0.6585], ["O", 0.1316, 0.6961, 0.9275], ["O", 0.7286, 0.2081, 0.4661], ["O", 0.6174, 0.0167, 0.0594], ["Mg", 0.6535, 0.7001, 0.5388], ["Mg", 0.3893, 0.6893, 0.105], ["Mg", 0.1729, 0.6019, 0.0685], ["Sc", 0.9669, 0.7829, 0.8908], ["O", 0.8646, 0.9271, 0.8267], ["O", 0.0176, 0.8652, 0.074], ["O", 0.7127, 0.0986, 0.712], ["O", 0.0826, 0.4588, 0.0369], ["O", 0.0487, 0.8911, 0.5591], ["O", 0.3525, 0.4559, 0.2859], ["O", 0.8198, 0.7475, 0.4887], ["Mg", 0.6324, 0.4853, 0.0187], ["Mg", 0.7337, 0.3848, 0.5049], ["O", 0.1177, 0.0904, 0.0289], ["Sc", 0.284, 0.081, 0.2113], ["Mg", 0.9978, 0.0272, 0.155], ["Sc", 0.0956, 0.2699, 0.0795], ["Sc", 0.6591, 0.7025, 0.2307], ["Sc", 0.2675, 0.7004, 0.8168], ["Sc", 0.6314, 0.9886, 0.5687], ["Sc", 0.9968, 0.3772, 0.4794], ["O", 0.3005, 0.5181, 0.8062], ["O", 0.5616, 0.905, 0.8614]]}, "structure_after_r2scan": {"lattice_angstrom": [[11.297, 0.066, -0.162], [0.066, 11.226, 0.021], [-0.162, 0.021, 11.18]], "sites_fractional": [["O", 0.4481, 0.2018, 0.1925], ["Mg", 0.579, 0.751, 0.7895], ["O", 0.517, 0.7952, 0.1623], ["O", 0.8924, 0.0327, 0.2976], ["Mg", 0.9173, 0.7532, 0.1722], ["O", 0.2467, 0.306, 0.9656], ["Mg", 0.2609, 0.561, 0.3754], ["Sc", 0.5625, 0.2006, 0.7717], ["O", 0.8287, 0.6143, 0.2404], ["Mg", 0.7546, 0.0087, 0.178], ["Sc", 0.1975, 0.8649, 0.0125], ["O", 0.2466, 0.0793, 0.7774], ["O", 0.5709, 0.5766, 0.8771], ["Sc", 0.7173, 0.0115, 0.8936], ["O", 0.6054, 0.5358, 0.1839], ["O", 0.6867, 0.199, 0.9215], ["O", 0.7724, 0.8444, 0.2314], ["O", 0.9519, 0.242, 0.1772], ["Sc", 0.3568, 0.368, 0.1122], ["Mg", 0.9682, 0.3089, 0.7643], ["O", 0.9946, 0.1333, 0.7204], ["O", 0.364, 0.784, 0.9508], ["O", 0.1245, 0.3498, 0.6799], ["O", 0.1972, 0.6794, 0.6467], ["O", 0.8608, 0.4067, 0.3755], ["Mg", 0.2779, 0.3248, 0.3549], ["Sc", 0.8905, 0.5529, 0.6718], ["Sc", 0.9216, 0.5106, 0.9862], ["Mg", 0.4947, 0.8689, 0.3406], ["Mg", 0.4115, 0.9922, 0.7753], ["O", 0.7846, 0.4201, 0.0504], ["Sc", 0.8435, 0.1489, 0.5976], ["O", 0.3583, 0.5172, 0.5234], ["Mg", 0.1545, 0.4278, 0.8687], ["Sc", 0.8247, 0.238, 0.0406], ["O", 0.2104, 0.0599, 0.544], ["O", 0.0071, 0.5598, 0.5378], ["Mg", 0.083, 0.7308, 0.5156], ["O", 0.5679, 0.0371, 0.3986], ["Sc", 0.2081, 0.5021, 0.6158], ["O", 0.2458, 0.7322, 0.1595], ["O", 0.2435, 0.7275, 0.4214], ["O", 0.4828, 0.0857, 0.6464], ["Sc", 0.5571, 0.1858, 0.0523], ["O", 0.9234, 0.7103, 0.7408], ["Sc", 0.9935, 0.0635, 0.8917], ["O", 0.7051, 0.2083, 0.2006], ["Mg", 0.2805, 0.1356, 0.9364], ["O", 0.72, 0.5371, 0.6109], ["Mg", 0.7695, 0.4561, 0.2253], ["Mg", 0.5138, 0.5218, 0.3327], ["O", 0.4659, 0.8786, 0.5192], ["O", 0.0131, 0.7588, 0.3391], ["O", 0.8717, 0.3481, 0.6237], ["O", 0.8054, 0.986, 0.5298], ["Sc", 0.3814, 0.0484, 0.4877], ["Mg", 0.0654, 0.0391, 0.4402], ["O", 0.57, 0.6902, 0.3822], ["O", 0.3964, 0.228, 0.4427], ["O", 0.8602, 0.0536, 0.0303], ["O", 0.1617, 0.4238, 0.4324], ["O", 0.3259, 0.9953, 0.0582], ["Mg", 0.4213, 0.4569, 0.8807], ["Sc", 0.5717, 0.2082, 0.3484], ["O", 0.3231, 0.8496, 0.713], ["O", 0.9726, 0.4777, 0.8201], ["O", 0.1011, 0.9118, 0.8561], ["Sc", 0.4839, 0.9109, 0.0239], ["Sc", 0.8581, 0.2054, 0.3265], ["O", 0.504, 0.3566, 0.0055], ["Mg", 0.9046, 0.6178, 0.395], ["Mg", 0.1609, 0.1818, 0.6623], ["Mg", 0.8588, 0.8808, 0.3879], ["O", 0.8886, 0.6791, 0.0096], ["O", 0.3461, 0.9598, 0.3221], ["O", 0.4582, 0.1251, 0.9001], ["Sc", 0.857, 0.851, 0.6459], ["O", 0.2235, 0.2601, 0.2059], ["O", 0.9849, 0.193, 0.4691], ["Mg", 0.5851, 0.519, 0.7124], ["Sc", 0.3711, 0.7373, 0.5673], ["Mg", 0.4548, 0.3671, 0.5412], ["Sc", 0.1742, 0.8317, 0.2876], ["O", 0.9645, 0.2568, 0.9312], ["O", 0.3394, 0.5326, 0.0275], ["O", 0.5072, 0.6645, 0.6554], ["Sc", 0.168, 0.9388, 0.6885], ["O", 0.5109, 0.3631, 0.7124], ["O", 0.1327, 0.0118, 0.2805], ["O", 0.5791, 0.3884, 0.422], ["O", 0.6797, 0.8302, 0.6626], ["O", 0.1378, 0.6946, 0.9264], ["O", 0.7319, 0.2123, 0.4613], ["O", 0.6235, 0.0127, 0.0635], ["Mg", 0.6557, 0.696, 0.5427], ["Mg", 0.4033, 0.6791, 0.0951], ["Mg", 0.1826, 0.5983, 0.067], ["Sc", 0.9713, 0.7825, 0.8957], ["O", 0.8662, 0.9284, 0.8311], ["O", 0.0416, 0.8598, 0.0998], ["O", 0.7066, 0.1009, 0.714], ["O", 0.0809, 0.4631, 0.0512], ["O", 0.0346, 0.894, 0.5634], ["O", 0.3565, 0.4656, 0.2711], ["O", 0.8247, 0.7382, 0.495], ["Mg", 0.6225, 0.4835, 0.0184], ["Mg", 0.7356, 0.3877, 0.5054], ["O", 0.1188, 0.0959, 0.0305], ["Sc", 0.2867, 0.0844, 0.2089], ["Mg", 0.0043, 0.0302, 0.1577], ["Sc", 0.0941, 0.2751, 0.0778], ["Sc", 0.6662, 0.7033, 0.233], ["Sc", 0.2729, 0.692, 0.8162], ["Sc", 0.6242, 0.985, 0.5764], ["Sc", 0.0036, 0.3717, 0.4915], ["O", 0.2822, 0.5117, 0.7872], ["O", 0.5637, 0.9062, 0.8617]]}, "run_times": ["r²SCAN and HSE06 on the channel in our DFT code, 2 runs (3 to 12 atoms): 22 to 28 s each on 16 vCPUs (AMD EPYC, Intel Xeon).", "melt, quench and vibrations of the glass with PET-MAD, 6 runs (117 atoms): 1,901 to 2,045 s each on 4 vCPUs (AMD EPYC).", "r²SCAN relaxation of the glass in our DFT code, 6 runs (117 atoms): 92 to 457 s each on 16 vCPUs (AMD EPYC, Intel Xeon).", "levels of the glass in our DFT code, once with HSE06 and twice with dielectric-dependent PBE0, 6 runs (117 atoms): 309 to 605 s each on 16 vCPUs (AMD EPYC, Intel Xeon).", "melt and quench of the film with PET-MAD, 16 runs (138 atoms): 1,009 to 2,768 s each on 4 vCPUs (AMD EPYC, Intel Xeon).", "relaxation of the sheet on the film with PET-MAD and D3, 16 runs (174 atoms): 418 to 771 s each on 4 vCPUs (AMD EPYC).", "r²SCAN+rVV10 relaxation of the stack in our DFT code, 16 runs (174 atoms): 67 to 212 s each on 16 vCPUs (AMD EPYC, Intel Xeon)."]}